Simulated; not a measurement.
{"formula": "Na3PaU2N6", "space_group": "C2/m", "property": "magnetic ground state among collinear orders", "method": {"name": "r²SCAN", "program": "dft", "known_error": "On compounds of Ce, Yb and the actinides in our tests, it told rightly whether a magnet has a net moment or is an antiferromagnet in 29 of 41, and gave moments to 30 of 43 that have no magnetic order. Its competing phases and elements may have used any of our builds. Put on one zero, their energies agreed within 0.13 meV per atom in nine of ten, but about one magnetic run in fifty ended in another state."}, "notes": ["The moments are spins alone, and a site's is that within a sphere whose radius is about 0.4 of its atom's shortest bond.", "The values with spin–orbit coupling rest on a further run, with no atom moved and the spins started along c. All the others leave it out. A small change in an actinide's spin doesn't show that the coupling matters little.", "Few compounds of Pa have been made, so a missing competing phase is likelier than usual.", "A partly filled 5f shell has several states in r²SCAN, and a calculation can end in one that is up to 0.1 eV per atom above the lowest, with another gap and another ranking of the magnetic orders. In our tests against measurement, r²SCAN bound U₂N₃ too strongly, by 0.12 to 0.15 eV per atom, though it had UN's formation energy right.", "The moments on uranium are the spins alone, without the orbital moment, which opposes the spin and is usually as large or larger. The real moments on uranium, and their order, may be quite different, or they may vanish.", "r²SCAN puts the filled 5f levels of uranium too high and the empty ones too low, so the real gap may be much wider than r²SCAN's.", "The ground state's two gaps alone don't show whether spin–orbit coupling has inverted the bands.", "With spin–orbit coupling a gap in r²SCAN is usually too narrow, unless the bands are inverted, so it needn't be nearer the real one than the gap without."], "caution": "Some of these results are doubtful; see the notes after them.", "values": {"magnetic_order": "antiferromagnetic", "kind_of_order_is_decided_in_this_method": true, "net_moment_μB_per_formula_unit": 0.0, "site_moments_μB": {"U": [0.94, -0.94]}, "with_spin_orbit": {"sizes_of_spin_moments_μB": {"U": 0.84}}, "without_it_on_the_same_k_points": {"sizes_of_spin_moments_μB": {"U": 0.94}}, "list_of_orders": [{"order": "the ground state's order (spins opposed in all of the U–U pairs at 3.54 Å, half at 5.99 Å and half at 6.95 Å)", "energy_meV_per_magnetic_atom": -12.6}, {"order": "spins opposed in 2/3 of the U–U pairs at 3.54 Å, 3/4 at 5.99 Å and none at 6.95 Å", "energy_meV_per_magnetic_atom": -8.4}, {"order": "spins opposed in 2/3 of the U–U pairs at 3.54 Å, half at 5.99 Å and none at 6.95 Å", "energy_meV_per_magnetic_atom": -8.0}, {"order": "spins opposed in 2/3 of the U–U pairs at 3.54 Å, half at 5.99 Å and all at 6.95 Å", "energy_meV_per_magnetic_atom": -7.9}, {"order": "parallel spins", "energy_meV_per_magnetic_atom": 0}]}, "structure": {"cell": {"a": 6.127, "b": 10.613, "c": 5.984, "beta": 109.94}, "sites": [["Na", "2a", 0, 0, 0], ["Na", "4g", 0, 0.3299, 0], ["Pa", "2d", 0, 0.5, 0.5], ["U", "4h", 0, 0.1666, 0.5], ["N", "4i", 0.2245, 0, 0.6834], ["N", "8j", 0.2292, 0.3318, 0.683]], "relaxed_in": "r²SCAN", "starting_structure": "a calculated one from the Alexandria database"}, "ground_state": {"method": "r²SCAN", "program": "dft", "energy_above_hull_meV_per_atom": 0}, "notes_on_the_results": {"notes": ["By their coarse meshes of k-points, the list's energies can be several meV off.", "Spins are opposed in all of the U–U pairs at 3.54 Å. The spins form alternating (010) layers, 1.8 to 3.5 Å apart.", "This is the lowest state found from 13 collinear starts. The list's distances and energies, per U, are from rougher runs with fewer k-points, on the structure relaxed from parallel spins. With the full k-points, and relaxed only where that promised a gain, this state lies 12.6 meV per U below parallel spins. Relaxing this order promised next to no gain, so its structure is the one to which the parallel start relaxed. The list leaves out further states, from −7.8 up."]}}